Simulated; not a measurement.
{"formula": "LuScO3", "space_group": "Pnma", "property": "effective masses", "method": {"name": "r²SCAN without spin–orbit coupling or phonons, as the bare bands' conductivity masses, averaged over each edge's carriers at 300 K", "program": "The DFT code and BoltzTraP2 26.3.1", "known_error": "In our tests against HSE06 with spin–orbit coupling, r²SCAN's mean masses were 8% off for the electrons of 12 semiconductors and 13% off for the holes of nine, which were mostly too light."}, "notes": ["A carrier's mass is the harmonic mean over directions.", "The distance to the next band is the least at one k-point, among the states within 0.1 eV of the edge.", "r²SCAN puts lutetium's filled 4f level too high, so it may form the valence top here or mix into it, where a real crystal's doesn't.", "Coordinates of k are in the reciprocal axes of the conventional cell.", "The remaining notes are on the crystal's structure and ground state.", "The gap in r²SCAN is typically 20 to 30% too narrow, by our tests."], "structure": {"cell": {"a": 5.647, "b": 7.896, "c": 5.337}, "sites": [["Lu", "4c", 0.064, 0.25, 0.4772], ["Sc", "4a", 0, 0, 0], ["O", "4c", 0.4363, 0.25, 0.6391], ["O", "8d", 0.1922, 0.5729, 0.6887]], "relaxed_in": "r²SCAN", "starting_structure": "a calculated one from the Materials Project"}, "values": {"electron_mass_mₑ": 2.6, "electron_masses_by_direction_mₑ": {"along c": 2.3, "along a": 2.5, "along b": 3.3}, "electron_density_of_states_mass_mₑ": 4.6, "effective_density_of_conduction_states_at_300_K_per_cm3": 2.5e+20, "conduction_bottom_at": "zone-boundary point k = (0.5, 0, 0.5)", "distance_to_the_next_conduction_band_eV": 0.0, "hole_mass_mₑ": 2.5, "hole_masses_by_direction_mₑ": {"along b": 1.1, "along a": 6.5, "along c": 6.9}, "hole_density_of_states_mass_mₑ": 4.7, "effective_density_of_valence_states_at_300_K_per_cm3": 2.6e+20, "valence_top_at": "Γ", "distance_to_the_next_valence_band_eV": 0.0}, "ground_state": {"method": "r²SCAN", "program": "dft", "energy_above_hull_meV_per_atom": 43, "magnetic_order": "none"}, "notes_on_the_results": {"notes": ["Two bands meet at the conduction bottom."]}, "run_times": {"this_property": ["r²SCAN single point with band energies, 5 runs (20 atoms, 36 k-points): from 7 s (bands at 54 k-points) to 31 s (bands at 320 k-points) on 16 vCPUs (AMD EPYC), summing to 93 s.", "r²SCAN single point with band energies (20 atoms, 36 k-points, bands at 26 k-points): 20 s on 4 vCPUs (Intel Xeon).", "BoltzTraP2, band interpolation and Boltzmann transport (20 atoms, 14 bands, 570 irreducible k-points): 28 s on 4 vCPUs (AMD EPYC).", "Together these used 28 vCPU-minutes."]}}